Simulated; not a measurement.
{"formula": "Ra2Cu2Cm2Ti2O11", "space_group": "P4/mmm", "property": "magnetic ground state among collinear orders", "method": {"name": "r²SCAN+U (U = 3 eV on Cu and 1.4 eV on Ti)", "program": "dft", "known_error": "It can choose the wrong order, or give one to a crystal that really has none, and on three antiferromagnets of divalent Cu in our tests, r²SCAN with a U made the strongest coupling 1.3 to 1.9 times the measured one."}, "notes": ["The moments are spins alone, and a site's is that within a sphere whose radius is about 0.4 of its atom's shortest bond.", "A label such as Cm1 counts that element's sites, in the structure's order.", "The values with spin–orbit coupling rest on a further run, with no atom moved and the spins started along c. All the others leave it out.", "Nearly all the compounds of Cm and Ra from which the hull is built are copies of like elements' compounds, so a missing competing phase is likelier than usual.", "The ground state's band edges weren't searched for again with spin–orbit coupling, so its gap with that may be too wide. The ground state's two gaps alone don't show whether spin–orbit coupling has inverted the bands.", "In our tests on ten oxides and oxychlorides of divalent Cu, the gap in r²SCAN with a U missed measured ones by 0.4 eV on average, and was from 1.0 too narrow to 0.4 too wide.", "With spin–orbit coupling a gap in r²SCAN+U is usually too narrow, unless the bands are inverted, so it needn't be nearer the real one than the gap without."], "caution": "Some of these results are doubtful; see the notes after them.", "values": {"magnetic_order": "antiferromagnetic", "kind_of_order_is_decided_in_this_method": true, "net_moment_μB_per_formula_unit": 0.0, "site_moments_μB": {"Cu": [0.58, -0.58], "Cm1": [6.67, -6.67], "Cm2": [6.5, -6.5]}, "with_spin_orbit": {"sizes_of_spin_moments_μB": {"Cu": 0.57, "Cm": {"from": 6.3, "to": 6.49}}}, "without_it_on_the_same_k_points": {"sizes_of_spin_moments_μB": {"Cu": 0.58, "Cm": {"from": 6.5, "to": 6.67}}}, "list_of_orders": [{"order": "the ground state's order (spins opposed in half of the Cm2–Cu pairs at 3.24 Å, all of the Cu–Cu pairs at 3.33 Å, all at 3.93 Å and none of the Cm1–Cm1 pairs at 5.56 Å)", "energy_meV_per_magnetic_atom": -92}, {"order": "spins opposed in half of the Cm2–Cu pairs at 3.24 Å, none of the Cu–Cu pairs at 3.33 Å, all at 3.93 Å and none of the Cm1–Cm1 pairs at 5.56 Å", "energy_meV_per_magnetic_atom": -90}, {"order": "spins opposed in half of the Cm2–Cu pairs at 3.24 Å, all of the Cu–Cu pairs at 3.33 Å, half at 3.93 Å and all of the Cm1–Cm1 pairs at 5.56 Å", "energy_meV_per_magnetic_atom": -50}, {"order": "Cm opposed to Cu (spins opposed in all of the Cm2–Cu pairs at 3.24 Å, none of the Cu–Cu pairs at 3.33 Å, none at 3.93 Å and none of the Cm1–Cm1 pairs at 5.56 Å)", "energy_meV_per_magnetic_atom": -17.2}, {"order": "parallel spins (0.4 μB on Cu)", "energy_meV_per_magnetic_atom": 0}]}, "structure": {"cell": {"a": 3.929, "c": 16.094}, "sites": [["Ra", "2g", 0, 0, 0.2653], ["Cu", "2h", 0.5, 0.5, 0.3959], ["Cm", "1a", 0, 0, 0], ["Cm", "1b", 0, 0, 0.5], ["Ti", "2h", 0.5, 0.5, 0.123], ["O", "1c", 0.5, 0.5, 0], ["O", "2h", 0.5, 0.5, 0.2382], ["O", "4i", 0, 0.5, 0.1102], ["O", "4i", 0, 0.5, 0.4068]], "relaxed_in": "r²SCAN+U (U = 3 eV on Cu and 1.4 eV on Ti)", "starting_structure": "a guess, made by putting other elements into another crystal's structure, with its cell estimated from like compounds, by learned potentials and a fit to DFT's volumes"}, "ground_state": {"method": "r²SCAN+U", "program": "dft", "energy_above_hull_meV_per_atom": 7}, "notes_on_the_results": {"notes": ["By their coarse meshes of k-points, the list's energies can be several meV off.", "One compound that might be among its lowest competing phases, Ra₁₀Cu₁₅Cm₅O₃₃ (structure by analogy, space group P-1, with 63 atoms in its primitive cell), went uncalculated, so the energy above the hull may be too low.", "Spins are opposed in half of the Cm2–Cu pairs at 3.24 Å and in all of the Cu–Cu pairs at 3.35 Å. The pairs that O bridges at over 140° are Cu–O–Cu at 3.93 Å (170°), all opposed; and Cm–O–Cm at 5.56 Å (180°), all parallel.", "This is the lowest state found from 13 collinear starts. The list's distances and energies, per Cu or Cm atom, are from rougher runs with fewer k-points, on the structure relaxed from parallel spins. With the two compared states relaxed and with the full k-points, this state lies 92 meV per Cu or Cm atom below parallel spins. The list leaves out further states, from −49 up. In the list, the states at −50, −17.2 and 0 are metals.", "The electrons with a U may settle in several states, and this is the lowest that a search found in this cell."]}}